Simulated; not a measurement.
{"formula": "LaAgIn2", "space_group": "Cmcm", "property": "surface energy and work function", "of": {"face": "(0 1 0)", "termination": "Ag, with 2 In at 0.83 Å beneath it as cut"}, "method": {"name": "r²SCAN on a slab", "program": "dft", "known_error": "In our r²SCAN tests, work functions were 0.2 eV too low on average and up to 0.7 (37 faces of 16 crystals), and five elements' mean surface energies within 21% of measurement; compounds' are untested."}, "notes": ["The surface stress is rough: in our test on one face of a metal, it went from 0.8 to 1.9 N/m with the mesh and the thickness.", "The cut breaks 11.2 Ag–In (2.93 Å), 11.2 La–Ag (3.38 Å) and 11.2 La–In (3.48 Å) bonds per nm², for the two new faces together.", "The slab is bare and stoichiometric. A learned potential (PET-OMat) chose its cut and starting positions, from which r²SCAN relaxed it. A reconstruction may have been missed, and no other thickness was tried."], "structure": {"cell": {"a": 4.893, "b": 11.24, "c": 7.319}, "sites": [["La", "4c", 0, 0.0923, 0.25], ["Ag", "4c", 0, 0.7998, 0.25], ["In", "8f", 0, 0.3733, 0.0501]], "relaxed_in": "r²SCAN", "starting_structure": "a calculated one from the Alexandria database", "slab": {"atoms": 24, "thickness_A": 16.9, "surface_cell": {"a": 4.89, "b": 7.32, "gamma": 90.0}}}, "values": {"surface_energy_J_per_m2": 0.74, "work_function_eV": 4.16, "tensile_surface_stress_averaged_over_directions_N_per_m": 0.7, "outer_atoms_move_out_from_slab_middle_A": {"Ag": -0.38}}, "ground_state": {"method": "r²SCAN", "program": "dft", "energy_above_hull_meV_per_atom": 6, "magnetic_order": "none"}, "notes_on_the_results": {"notes": ["Another cut of this face gives 0.79 J/m²."]}, "run_times": {"this_property": ["The learned potential PET-OMat, first guess at the structure, which DFT may not use (8 atoms): 11 s on 4 vCPUs (AMD EPYC).", "The learned potential PET-OMat, screening and relaxations of candidate slabs, 3 runs (at most 112 atoms): from 37 s (1 face) to 2.4 min (13 faces) on 16 vCPUs (AMD EPYC), summing to 3.6 min.", "r²SCAN relaxation in a fixed cell, 5 runs (cell with vacuum): from 32 s (24 atoms, 40 k-points, 5 steps) to 1.9 min (32 atoms, 24 k-points, 5 steps) on 16 vCPUs (Intel Xeon), summing to 5.7 min.", "r²SCAN single point, 9 runs: from 10 s (8 atoms, 1,152 k-points) to 2.4 min (32 atoms, 54 k-points, cell with vacuum) on 16 vCPUs, summing to 7.7 min.", "Together these used 4.6 vCPU-hours.", "These runs were for 5 cuts of its faces together."]}}